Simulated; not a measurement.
{"molecule": "ZnH(hmds)", "what": "The cross section and rate for the ionisation of (bis(trimethylsilyl)amido)hydridozinc by electrons, with its polarisability, in the gas", "formula": "C6H19NSi2Zn", "ligands": {"hmds": "bis(trimethylsilyl)amido"}, "about": "Each species is calculated as one molecule in vacuum, in its lowest form found. Molecules are chosen to fill series, and some have never been made.", "series": ["The ions of MH(hmds), in the gas", "The ions of Zn(hmds)X, in the gas", "The ions of ZnHX, in the gas"], "method": {"structure": "The lowest form found of the neutral, a singlet, from starts that the learned potential OrbMol-v2 proposed. It was relaxed in ωB97X-D3(BJ), in PySCF.", "cross_section": "The binary-encounter-Bethe (BEB) model of Kim and Rudd (Phys. Rev. A 50, 3954), a formula with no fitted constant, on the binding and kinetic energies of Hartree–Fock orbitals from PySCF 2.15.1. Those are in def2-TZVP. The level with the largest share (98%) of the orbital that ωB97X-D3(BJ)'s ion lacks is moved to ωB97M-V's vertical ionisation energy, as is any that lies above that, and the others keep Hartree–Fock's energies, which are often too deep. The rates depend strongly on those levels, so they're rougher than the peak. It's the total over all the ions that a collision gives, but leaves out excitation followed by autoionisation. Orbitals of like energies are listed together. Atoms beyond Ne have that basis uncontracted, and SBKJC core potentials, after Huo and Kim (Chem. Phys. Lett. 319, 576). Ionisation from those cores is left out.", "on_G₀W₀'s_levels": "The same sum, on ωB97X-D3(BJ)'s orbitals in that basis, with their binding energies from PySCF's G₀W₀ (density-fitted, by analytic continuation), and with no level moved. Each estimates a band of the photoelectron spectrum, without spin–orbit coupling, though beyond about 20 eV a real band often breaks up into satellites. Levels that DFT puts deeper than 40 eV only keep DFT's energies, and are marked so. A level's make-up is Löwdin's, in the free atoms' orbitals.", "dipole_and_polarisability": "ωB97M-V without its VV10 term, in PySCF, with all electrons in x2c-TZVPPall and diffuse functions. The polarisability is the electronic part alone, from the dipole in small static fields."}, "checks_against_measurements": ["On 13 measured peak cross sections of main-group molecules (etchants, CO2 and halides of Si, Ga, Ge and Sn), BEB on Hartree–Fock's levels is off by a mean of 1.54 Å² (20.6%), and it misses the limits that were set beforehand (20% in values, 50% in their differences, and 85% of those with the right sign). Its mean signed error is -9.8%, and its largest is 3.71 Å². Its differences between related molecules are 38% off, and 10 of the 11 that are clearly not zero have the right sign. On those 13, BEB on G₀W₀'s levels is off by 22.7%, and misses the limits too. On 7 more (alcohols, oxides of nitrogen and C2H2), which are too few to judge, the two are off by 12.5% and 20.6%, or 16.1% and 19.5% with a rough value for SiMe4.", "The rates, and the cross sections away from the peak, aren't checked.", "On 240 measured photoelectron bands up to 20 eV, of 50 small closed-shell molecules with no metal (matched in order), G₀W₀ is off by a mean of 0.24 eV (1.6%) and at most 1.0 eV, which passes the limit of 3% that was set beforehand. On 58 measured first bands of closed shells, many with heavy atoms, G₀W₀ is off by a mean of 0.15 eV (1.3%) and at most 0.5 eV, which passes the limit of 3% that was set beforehand. Radicals' aren't checked.", "On 16 measured polarisabilities (of hydrides, halides, three metallocenes and OsO4), ωB97M-V is off by a mean of 0.31 Å³ (3.6%), which passes the limit of 6% that was set beforehand, as do its trends. It had no case like this one, so this counts as unchecked."], "vertical_ionisation_energy_eV": {"ωB97M-V": 8.53, "PBE0-D3(BJ)": 8.23, "r²SCAN-D4": 8.09, "B2GP-PLYP-D3(BJ)": 8.58}, "Hartree–Fock_orbitals_[binding_eV,kinetic_eV,electrons]": [[9.8, 40.2, 2, "moved to the ionisation energy"], [10.9, 33.6, 2], [11.5, 29.6, 4], [12.0, 22.8, 2], [12.4, 30.3, 2], [12.8, 35.9, 2], [13.2, 38.0, 2], [14.3, 26.4, 8], [14.8, 25.4, 4], [15.1, 24.7, 6], [15.5, 24.5, 6], [16.3, 27.0, 2], [17.9, 32.6, 2], [21.7, 279.8, 4], [21.8, 301.1, 6], [25.0, 32.9, 8], [25.8, 35.0, 2], [26.2, 28.7, 2], [29.4, 47.1, 2], [106.3, 151.2, 6], [158.6, 79.2, 2], [304.6, 435.9, 12], [421.6, 601.9, 2]], "BEB_cross_section_Å²": {"10 eV": 0.248, "12 eV": 0.796, "15 eV": 3.11, "20 eV": 9.7, "30 eV": 19.0, "50 eV": 26.6, "70 eV": 28.2, "100 eV": 27.4, "200 eV": 21.7, "500 eV": 12.9, "1000 eV": 7.89}, "its_peak": {"eV": 74, "Å²": 28.2}, "BEB_rate_coefficient_for_Maxwellian_electrons_m³_per_s": {"kT = 2 eV": {"value": 5.9e-16, "with_the_methods'_highest_and_lowest_ionisation_energies": [5.8e-16, 6.8e-16]}, "kT = 3 eV": {"value": 4.9e-15, "with_the_methods'_highest_and_lowest_ionisation_energies": [4.9e-15, 5.3e-15]}, "kT = 5 eV": {"value": 3.4e-14, "with_the_methods'_highest_and_lowest_ionisation_energies": [3.4e-14, 3.5e-14]}, "kT = 10 eV": {"value": 1.9e-13, "with_the_methods'_highest_and_lowest_ionisation_energies": [1.9e-13, 1.9e-13]}}, "on_G₀W₀'s_levels": {"G₀W₀_levels_[binding_eV,kinetic_eV,electrons,make-up]": [[8.9, 43.6, 2, "60% N 2p, 29% C 2p"], [10.1, 35.7, 2, "44% C 2p, 28% N 2p"], [10.7, 30.4, 4, "66% C 2p"], [11.4, 32.2, 2, "46% C 2p, 22% N 2p"], [11.5, 25.7, 2, "50% H 1s"], [11.7, 39.8, 2, "36% C 2p, 35% N 2p"], [12.3, 49.0, 2, "27% C 2p, 26% N 2p"], [13.5, 27.1, 8, "58% C 2p, 39% H 1s"], [13.9, 26.6, 4, "58% C 2p, 34% H 1s"], [14.1, 29.1, 2, "58% C 2p, 32% H 1s"], [14.3, 25.1, 6, "58% C 2p, 33% H 1s"], [14.5, 26.8, 2, "57% C 2p, 30% H 1s"], [14.6, 33.4, 2, "51% C 2p, 28% H 1s"], [15.0, 38.5, 2, "52% C 2p"], [16.0, 125.1, 2, "35% Zn 3d, 26% C 2p"], [17.1, 301.1, 6, "99% Zn 3d"], [17.2, 195.1, 2, "63% Zn 3d"], [17.2, 234.0, 2, "78% Zn 3d"], [21.9, 33.7, 8, "51% C 2s, 38% H 1s"], [22.5, 35.9, 2, "45% C 2s, 31% H 1s"], [22.8, 28.7, 2, "48% C 2s, 32% H 1s"], [24.6, 44.6, 2, "55% N 2s"], [90.6, 150.5, 6, "100% Zn 3p", "DFT's"], [137.9, 78.8, 2, "99% Zn 3s", "DFT's"], [278.7, 435.5, 12, "99% C 1s", "DFT's"], [390.7, 601.4, 2, "100% N 1s", "DFT's"]], "BEB_cross_section_Å²": {"10 eV": 0.163, "12 eV": 1.14, "15 eV": 4.41, "20 eV": 11.8, "30 eV": 21.9, "50 eV": 29.7, "70 eV": 31.2, "100 eV": 30.2, "200 eV": 24.0, "500 eV": 14.3, "1000 eV": 8.76}, "its_peak": {"eV": 72, "Å²": 31.2}, "BEB_rate_coefficient_for_Maxwellian_electrons_m³_per_s": {"kT = 2 eV": 7.3e-16, "kT = 3 eV": 6.2e-15, "kT = 5 eV": 4.2e-14, "kT = 10 eV": 2.2e-13}, "agreement": "Its first level, at 8.87 eV, is 4% above ωB97M-V's vertical ionisation energy. Its peak is 11% above that on Hartree–Fock's levels, and its rate at kT = 3 eV is 26% above theirs."}, "in_ωB97M-V": {"dipole_moment_D": 0.05, "mean_polarisability_Å³": 22.9}, "atoms_in_ωB97X-D3(BJ)_Å": "Zn 0.000 0.000 0.000; H -1.268 -0.819 -0.220; C 2.826 0.874 2.941; Si 2.768 0.233 1.181; C 2.405 -1.611 1.249; C 4.452 0.494 0.401; N 1.520 0.983 0.265; Si 1.546 2.556 -0.429; C 2.566 2.611 -2.001; C 2.231 3.829 0.764; C -0.222 3.022 -0.871; H 1.860 0.716 3.449; H 3.605 0.358 3.526; H 3.043 1.953 2.968; H 2.388 -2.058 0.240; H 3.174 -2.142 1.833; H 1.435 -1.823 1.733; H 4.479 0.106 -0.629; H 5.233 -0.023 0.982; H 4.717 1.563 0.366; H 2.180 1.894 -2.744; H 2.542 3.615 -2.455; H 3.618 2.354 -1.805; H 3.278 3.609 1.028; H 2.207 4.835 0.315; H 1.646 3.856 1.697; H -0.662 2.321 -1.602; H -0.871 3.039 0.021; H -0.262 4.023 -1.329", "run_times": ["ωB97X-D3(BJ) relaxations of a neutral species, with its vibrations, and its single points in four functionals and with spin–orbit coupling, and its ions at that structure, its Hartree–Fock orbitals and its dipole in small fields, in PySCF (29 atoms): 1,248 s on 16 vCPUs (Intel Xeon).", "ωB97X-D3(BJ) single points of a neutral and its cation, with the neutral's Hartree–Fock orbitals and G0W0 levels, in PySCF (29 atoms): 621 s on 16 vCPUs (AMD EPYC)."]}